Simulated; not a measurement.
{"formula": "Rb3NaSe2", "space_group": "Ibam", "property": "spin–orbit splittings at the band edges", "method": {"name": "r²SCAN with spin–orbit coupling", "program": "dft", "known_error": "In our tests on 11 semiconductors with no atom heavier than tellurium, r²SCAN's split-off energies were typically 5% under the measured ones (in Carrier and Wei, arXiv:cond-mat/0403409), while its gaps are usually too narrow, and its spin splittings have had only one test against measurement (Sakano et al., arXiv:1205.3005)."}, "notes": ["The bands, and so the gap, were made self-consistent with spin–orbit coupling, with no atom moved.", "The crystal has an inversion, which with time reversal keeps every level twofold, so no band's spins are split.", "The remaining notes are on the crystal's structure and ground state.", "The gap in r²SCAN+rVV10 is typically 20 to 30% too narrow, by our tests."], "structure": {"cell": {"a": 7.769, "b": 15.789, "c": 6.977}, "sites": [["Rb", "4a", 0, 0, 0.25], ["Rb", "8j", 0.2069, 0.3206, 0], ["Na", "4b", 0.5, 0, 0.25], ["Se", "8j", 0.2118, 0.6105, 0]], "relaxed_in": "r²SCAN+rVV10", "starting_structure": "a calculated one from the Alexandria database"}, "values": {"r²SCAN_gap_without_the_coupling_eV": 2.36, "r²SCAN_gap_with_the_coupling_eV": 2.31, "valence_top_at": "Γ", "conduction_bottom_at": "Γ", "valence_spin_splitting_meV": 0, "valence_spin_splitting_coefficient_α_eV_Å": 0, "conduction_spin_splitting_meV": 0, "conduction_spin_splitting_coefficient_α_eV_Å": 0}, "ground_state": {"method": "r²SCAN+rVV10", "program": "dft", "energy_above_hull_meV_per_atom": 41, "magnetic_order": "none"}, "notes_on_the_results": {"notes": ["Without the coupling, neither edge is a threefold level that lies clear of the other bands, so no split-off energy is given."]}, "run_times": {"this_property": ["r²SCAN single point, 2 runs (12 atoms): 11 s (24 k-points) and 23 s (96 k-points) on 4 vCPUs (Intel Xeon).", "r²SCAN single point with band energies, 2 runs (12 atoms, 24 k-points): 12 s (bands at 11 k-points) and 22 s (bands at 30 k-points) on 4 vCPUs (Intel Xeon).", "r²SCAN+SOC single point with band energies (12 atoms, 24 k-points, with a search for the band edges over many further k-points): 20 s on 16 vCPUs (Intel Xeon).", "Together these used 9.9 vCPU-minutes."]}}